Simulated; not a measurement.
{"material": "amorphous Zr₅₁Pb₄₉ oxide", "nominal_atomic_percent": {"O": 60.16, "Pb": 19.52, "Zr": 20.32}, "how_its_cells_were_made": "The learned potential PET-MAD-S 1.6 cooled 6 melts of about 98 atoms (starting temperature 3900 to 4400 K) at 87 to 96 K/ps, with its pressure corrected to DFT's, to 45% of their starting temperature, and then to 300 K in a few ps. VASP, in r²SCAN+rVV10 without spin, then relaxed each glass's atoms and volume at 0 K. Springs kept the hot anions from pairing. So fast a quench leaves more disorder than a real glass has, and the composition may really crystallise or unmix.", "cell": "Number 2 of 6. One cell's values scatter about the glass's.", "atoms_in_the_cell": {"O": 59, "Pb": 19, "Zr": 20}, "structure": {"method": "A learned potential's quench, last relaxed in r²SCAN+rVV10 by our DFT code.", "cubic_cell_side_angstrom": 11.664, "positions_angstrom": {"O": [[6.89, 0.26, 1.86], [0.22, 3.61, 10.1], [9.71, 2.96, 7.67], [9.89, 0.59, 1.13], [4.93, 9.61, 8.06], [7.77, 3.16, 2.04], [3.47, 5.56, 2.6], [6.28, 2.48, 9.2], [8.52, 10.83, 5.01], [0.27, 7.26, 0.6], [3.22, 0.51, 6.69], [0.31, 0.91, 11.35], [10.63, 9.31, 11.21], [8.1, 7.21, 0.72], [0.9, 3.11, 4.69], [11.11, 1.03, 5.8], [10.92, 0.07, 8.48], [2.87, 7.98, 0.19], [1.86, 0.51, 4.4], [9.68, 9.55, 7.76], [5.71, 6.73, 6.44], [5.69, 2.09, 3.7], [8.4, 2.8, 5.43], [9.95, 5.47, 1.33], [0.85, 5.51, 3.15], [3.0, 2.75, 11.0], [8.91, 7.89, 5.58], [4.66, 4.99, 10.99], [7.35, 9.08, 3.27], [0.96, 10.49, 2.27], [5.97, 3.16, 6.15], [10.96, 9.74, 5.21], [5.18, 2.35, 0.96], [3.03, 2.98, 2.66], [9.6, 2.44, 10.21], [3.08, 5.65, 5.43], [4.79, 10.19, 1.57], [9.86, 9.64, 2.02], [4.53, 4.64, 8.23], [8.42, 0.54, 7.6], [5.85, 5.48, 1.58], [7.59, 4.37, 11.09], [1.61, 10.34, 11.33], [5.63, 4.9, 4.35], [1.63, 1.24, 8.96], [3.33, 2.94, 5.61], [6.31, 6.68, 9.56], [2.19, 5.02, 0.51], [5.95, 0.73, 6.98], [4.8, 11.49, 4.18], [7.59, 4.46, 8.08], [3.88, 0.03, 9.73], [10.42, 5.19, 5.46], [3.04, 0.38, 1.24], [10.27, 3.27, 3.58], [10.21, 7.39, 3.15], [2.51, 8.36, 2.74], [8.2, 5.31, 3.45], [0.51, 2.98, 7.21]], "Pb": [[7.05, 9.79, 1.17], [10.84, 2.84, 0.4], [9.35, 10.73, 9.62], [8.11, 5.85, 5.82], [5.3, 7.14, 11.51], [8.83, 1.07, 2.99], [1.54, 9.92, 4.44], [10.82, 7.98, 6.72], [6.04, 11.31, 8.99], [3.9, 2.27, 8.62], [1.01, 8.35, 10.41], [6.62, 8.1, 7.9], [5.18, 6.83, 3.37], [2.86, 10.45, 8.1], [9.5, 4.6, 9.42], [2.11, 4.74, 10.01], [1.23, 1.57, 2.62], [6.3, 10.03, 5.1], [7.32, 2.0, 11.55]], "Zr": [[7.55, 2.41, 7.39], [7.05, 3.52, 4.01], [1.61, 1.7, 6.06], [4.96, 0.7, 2.22], [2.29, 0.82, 10.91], [10.56, 3.14, 5.7], [4.02, 4.02, 1.05], [4.79, 1.43, 5.51], [4.75, 5.0, 6.28], [10.45, 5.23, 3.36], [1.89, 6.65, 1.71], [11.27, 10.84, 0.8], [11.34, 2.03, 8.87], [2.85, 9.79, 1.3], [10.01, 7.7, 1.13], [2.39, 4.37, 4.08], [6.11, 4.64, 9.51], [9.3, 9.11, 3.97], [9.86, 11.27, 6.55], [7.87, 5.19, 1.29]]}}, "density": {"method": "The volume that VASP's r²SCAN+rVV10 gave after the learned potential's quench.", "known_error": "It was 4% from the measured density (root mean square) in 45 oxide glasses and dense films.", "g_per_cm3": 7.02}, "thermal_conductivity": {"method": "Calculated by the harmonic theory of Allen and Feldman, in r²SCAN+rVV10 without spin, by our plane-wave PAW DFT code. That relaxed the cell's atoms again at its volume, to 0.003 eV/Å, and found its force constants by perturbation theory, at 500 eV and Γ. They were interpolated to 4×4×4 wavevectors, with the long-ranged forces of the Born charges. A mode's diffusivity sums its couplings to the others by the heat flux, and we gave that sum's delta function a Gaussian's standard deviation of 0.93 meV, which is four spacings of the lower half of the modes. The modes have Bose–Einstein statistics, and the structure is frozen at every temperature. Anharmonicity, the long free paths of sound waves, any electrons' heat and a film's interfaces are left out.", "known_error": "It usually reads low, and it failed its check on films. For about 55 bulk oxide glasses at room temperature, it gave a median 0.8 of the measured value, and 0.65 to 1.1 for eight in ten. About a quarter of those were measured as diffusivities, which we multiplied by our own heat capacities. For 19 oxide and nitride films the median was 0.8 too, but that range was 0.5 to 1.6, and it predicted the changes between one laboratory's films no better than assuming none. In–Zn and In–Ga–Zn oxides read 0.45 to 0.75, and no oxide of Hf or Zr could be checked. Other temperatures are nearly unchecked, and the cold values can be much lower still, as Si₃N₄'s was at 100 K.", "cautions": ["Some of these results are doubtful; see the notes after them."], "at_300_k_w_per_m_k": 0.585, "along_x_y_and_z_at_300_k_w_per_m_k": [0.624, 0.562, 0.57], "by_temperature_w_per_m_k": {"100 K": 0.288, "150 K": 0.405, "200 K": 0.489, "250 K": 0.546, "300 K": 0.585, "400 K": 0.632, "500 K": 0.657, "600 K": 0.671}, "notes_on_the_results": {"cautions": ["In this cell, some interpolated modes away from Γ are imaginary, and are left out."]}}, "dielectric_response": {"method": "Perturbation theory in r²SCAN+rVV10 by our DFT code, on a shifted 2×2×2 mesh, with the ions' part from the harmonic modes at Γ. One soft mode can dominate that part in a cell.", "known_error": "These weren't themselves checked against measurements. In 356 oxide cells both constants were a median 2% above those of a method in VASP, whose static constant erred by about 25% against measured oxides. That one was 1.6 to 1.8 times too high for five of nine films with much La or Zr, and only 0.4 to 0.6 of the four highest measured constants, those of Nb₂O₅, SrTa₂O₆, LaLuO₃ and a bismuth borate.", "electronic_dielectric_constant": 4.95, "static_dielectric_constant": 23.2, "mean_born_charges_e": {"O": -2.68, "Pb": 2.95, "Zr": 5.11}}, "run_times": ["r²SCAN+rVV10 relaxation, perturbation theory with a field and Allen–Feldman sums in our DFT code (98 atoms): 675 s on 16 vCPUs (AMD EPYC)."]}